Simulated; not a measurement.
{"formula": "La3YIn2", "space_group": "Pmc2_1", "property": "relaxed structure and formation energy", "method": {"name": "r²SCAN", "program": "dft", "known_error": "On alloys and other crystals with few anions or none in our tests, it missed measured formation enthalpies by 0.05 eV per atom and volumes by 1.5% on average. Its competing phases and elements may have used any of our builds. Put on one zero, their energies agreed within 0.13 meV per atom in nine of ten, but about one magnetic run in fifty ended in another state."}, "notes": ["A learned potential took the relaxation's first steps, and DFT finished it. No distortion of lower symmetry was looked for, except any that an order of spins or orbitals brings, so the crystal may be unstable against one.", "The hull is built from a list of measured and predicted phases of these elements, in the same method. Most of those were relaxed by a learned potential and then loosely by DFT, which in a few left the potential's cell as it was.", "In our tests the cohesive energies of 22 transition metals missed by 0.4 eV per atom on average, and a compound carries its elements' errors in proportion.", "The states at the Fermi level are averaged over about 0.1 eV.", "A label such as La1 counts that element's sites, in the structure's order.", "The formation energy is relative to double hcp La, hcp Y (ferromagnetic in r²SCAN, unlike the real metal; the moments lower that metal by about 40 meV per Y atom) and tetragonal In.", "Our list of phases has no other structure of this formula, so none was compared."], "values": {"formation_energy_eV_per_atom": -0.477, "energy_above_hull_meV_per_atom": 22, "cohesive_energy_eV_per_atom": 3.93, "band_gap_eV": 0.0, "states_at_fermi_level_per_eV_per_atom": 0.91, "unenhanced_sommerfeld_coefficient_mJ_per_K2_per_mol_of_atoms": 2.14, "density_g_per_cm3": 6.39, "volume_Å3_per_atom": 31.83, "magnetic_order": "none", "dimensions_of_bonding": 3, "is_polar": true, "nearest_neighbours_Å": {"La–In": 3.24, "Y–In": 3.26, "La–La": 3.29}, "neighbours": {"La1": "8 La at 3.29 to 4.11 Å and 5 In (2 at 3.42, 1 at 3.49 and 2 at 3.63 Å)", "La2": "5 In at 3.24 to 3.69 Å, 4 Y (2 at 3.54 and 2 at 3.88 Å) and 4 La (2 at 3.95 and 2 at 3.97 Å)", "La3": "6 La (2 at 3.29, 2 at 3.97 and 2 at 4.11 Å), 5 In at 3.39 to 3.52 Å and 2 Y at 3.79 and 3.95 Å", "Y": "5 In (2 at 3.26, 1 at 3.50 and 2 at 3.58 Å), 6 La at 3.54 to 3.95 Å and 2 Y at 3.59 Å", "In1": "6 La at 3.24 to 3.69 Å and 4 Y (2 at 3.26 and 2 at 3.58 Å)", "In2": "9 La at 3.30 to 3.63 Å and 1 Y at 3.50 Å"}, "lowest_mixture_of_other_formulas": [{"formula": "La3In", "space_group": "P6_3/mmc", "share_of_atoms": 0.389, "formation_energy_eV_per_atom": -0.392, "structure_is_by_analogy": true}, {"formula": "La5In3", "space_group": "I4/mcm", "share_of_atoms": 0.333, "formation_energy_eV_per_atom": -0.547, "structure_is_by_analogy": true}, {"formula": "Y3In2", "space_group": "I4/mcm", "share_of_atoms": 0.278, "formation_energy_eV_per_atom": -0.592, "structure_is_by_analogy": true}], "energy_above_that_mixture_meV_per_atom": 22}, "structure": {"cell": {"a": 5.225, "b": 10.531, "c": 6.941}, "sites": [["La", "2a", 0, 0.0542, 0], ["La", "2a", 0, 0.3161, 0.4077], ["La", "2b", 0.5, 0.181, 0.7864], ["Y", "2b", 0.5, 0.4571, 0.1369], ["In", "2a", 0, 0.3766, 0.8844], ["In", "2b", 0.5, 0.1407, 0.2892]], "relaxed_in": "r²SCAN", "before_relaxation": {"source": "a calculated one from the Alexandria database", "space_group": "Pmc2_1", "cell": {"a": 5.319, "b": 10.399, "c": 6.914}, "sites": [["La", "2a", 0, 0.0475, 0], ["La", "2a", 0, 0.3191, 0.3831], ["La", "2b", 0.5, 0.1834, 0.7661], ["Y", "2b", 0.5, 0.4589, 0.1145], ["In", "2a", 0, 0.3701, 0.8657], ["In", "2b", 0.5, 0.1427, 0.2746]]}}, "notes_on_the_results": {"notes": ["The La₃In in the mixture lies 6 meV per atom below a measured form, which is in space group Pm-3m (COD 1538828).", "Weak moments appear on a coarse mesh of k-points, but the finest leaves only a net 0.25 μB in its cell of 12 atoms, which counts as a trace."]}, "run_times": {"relaxation_and_ground_state": ["The learned potential PET-MAD, first guess at the structure, which DFT may not use (12 atoms): 14 s on 4 vCPUs (AMD EPYC).", "r²SCAN single point, 12 runs (12 atoms): from 23 s (96 k-points, light settings) to 2.1 min (96 k-points, spin-polarised, light settings) on 4 vCPUs (AMD EPYC), summing to 18 min.", "r²SCAN single point, 10 runs: from 18 s (12 atoms, 240 k-points) to 80 s (12 atoms, 240 k-points, spin-polarised) on 16 vCPUs (AMD EPYC), summing to 5.8 min.", "r²SCAN relaxation (12 atoms, 108 k-points, spin-polarised, 8 steps): 2.3 min on 16 vCPUs (AMD EPYC).", "r²SCAN single point with band energies (12 atoms, 120 k-points, bands at 138 k-points): 32 s on 16 vCPUs (AMD EPYC).", "Together these used 3.5 vCPU-hours."]}}